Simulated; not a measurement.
{"formula": "BaSr3Pt8", "space_group": "R3m", "property": "Bader charges", "method": {"name": "r²SCAN, with Bader's analysis of the density", "program": "our DFT code", "known_error": "In our tests on over 100 crystals, our DFT code's and VASP's mean charges of an element differed by 0.01 e in the median, and by about 0.3 e at most, in perchlorates, where our DFT code's match a calculation with all the electrons."}, "notes": ["A Bader charge is not an oxidation state: in a salt it's usually smaller, and in an alloy it also counts how the atoms share the space.", "Our own script averages the atoms' charges, and gives any maximum of the density on a bond between two like atoms of a non-metal or metalloid to those atoms.", "Electrons between the atoms, as in an electride, count as an atom's unless the density has a maximum there.", "The values leave out spin–orbit coupling."], "values": {"mean_charges_e": {"Ba": 1.22, "Sr": 1.39, "Pt": -0.67}, "mean_basin_volumes_Å3": {"Ba": 21.6, "Sr": 16.6, "Pt": 21.5}}, "structure": {"cell": {"a": 5.556, "c": 27.283}, "sites": [["Ba", "3a", 0, 0, 0], ["Sr", "3a", 0, 0, 0.1253], ["Sr", "3a", 0, 0, 0.5002], ["Sr", "3a", 0, 0, 0.6249], ["Pt", "3a", 0, 0, 0.3123], ["Pt", "3a", 0, 0, 0.8129], ["Pt", "9b", 0.166, 0.834, 0.3975], ["Pt", "9b", 0.1677, 0.8323, 0.8946]], "relaxed_in": "r²SCAN", "starting_structure": "a calculated one from the Alexandria database"}, "ground_state": {"method": "r²SCAN", "program": "our DFT code", "energy_above_hull_meV_per_atom": 6, "magnetic_order": "none"}, "run_times": {"this_property": ["Our DFT code, r²SCAN single point with Bader charges (12 atoms, 392 k-points): 62 s on 4 vCPUs (Intel Xeon)."]}}